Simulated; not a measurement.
{"formula": "BiSb3O9", "space_group": "P2_1/m", "property": "point defect", "of": {"defect": "Pb on Bi's site"}, "method": {"name": "r²SCAN supercell at one k-point, searched from several starting structures in PBEsol, relaxed in VASP, given its energies by single points in our DFT code, corrected for its size, and set against HSE06's band edges", "program": "VASP 6.6.1 for the supercells' structures, with our DFT code for their energies, our DFT code for the band edges and the permittivity, and pydefect 0.10.1 for the correction", "known_error": "Twenty-four acceptors' levels were 0.26 eV from measured ones on average, and mostly too deep; formation energies were 0.5 eV off for Schottky and Frenkel pairs, nearly all in halides, and a like calculation of neutral oxygen vacancies was 0.8 eV off. All those tests but the oxygen vacancies' had VASP's energies for the supercells, and not our DFT code's. The cells weren't relaxed again in our DFT code, which would usually change the energies only slightly."}, "notes": ["Charges from +1 to −1 were calculated, in a supercell of 104 atoms whose images lie 11.0 Å apart. There, at one mean-value k-point, away from Γ, VASP relaxed nine defect structures with PBEsol, and then, with r²SCAN, the best at each charge that the defect held. A relaxation stops, often at its first step in the second functional, once it is predicted to gain under 4 meV more in the first or 8 meV in the second, and that gain is counted. One that runs out of steps may have up to 50 meV left. The size correction (after Kumagai and Oba) uses a static permittivity of 15 to 25 by axis.", "Spin–orbit coupling is left out, and could move a level in the 6p shell of Pb by half an eV or more, though hardly one in its 6s shell.", "Only the nearest neighbours are listed, so longer bonds may be left out. In such a compound of Bi, HSE06's gap may be too wide as well as too narrow, and the levels' depths err with it. The edges' error also passes into the formation energies of charged states, and of those with a shallow or localised carrier."], "caution": "Some of these results are doubtful; see the notes after them.", "values": {"host_band_gap_eV": 3.68, "stable_charges": null, "transition_levels": [{"charges": "+1/0", "above_valence_band_eV": null, "below_conduction_band_eV": null}, {"charges": "0/-1", "above_valence_band_eV": null, "below_conduction_band_eV": null}], "formation_energy_with_fermi_level_at_valence_band_top_eV": {"+1": null, "0": null, "-1": 2.91}, "formation_energy_with_fermi_level_in_mid_gap_eV": 1.07, "growth_for_these_energies": {"chemical_potentials_from_elements_at_0_K_eV": {"Pb": -3.23, "Bi": -2.89}, "in_equilibrium_with": ["solid Sb₂O₅", "solid BiSbO₄ from the Materials Project", "solid BiSb₃O₈ from our own calculations", "solid PbSb₂O₆ from the Materials Project"]}, "unpaired_electrons": {"+1": 0, "0": 1, "-1": 0}}, "structure": {"cell": {"a": 5.456, "b": 7.516, "c": 8.077, "beta": 93.85}, "sites": [["Bi", "2e", 0.0461, 0.25, 0.4316], ["Sb", "2a", 0, 0, 0], ["Sb", "4f", 0.4704, 0.0052, 0.6993], ["O", "2e", 0.1052, 0.25, 0.9909], ["O", "2e", 0.3519, 0.25, 0.6628], ["O", "2e", 0.4204, 0.25, 0.3072], ["O", "4f", 0.1514, 0.5555, 0.7826], ["O", "4f", 0.272, 0.5352, 0.4717], ["O", "4f", 0.3161, 0.5615, 0.1155]], "relaxed_in": "r²SCAN", "starting_structure": "a calculated one from the Alexandria database"}, "ground_state": {"method": "r²SCAN", "program": "our DFT code", "energy_above_hull_meV_per_atom": 2, "magnetic_order": "none"}, "notes_on_the_results": {"notes": ["Aligned by the mean electrostatic potential, HSE06's valence-band top lies 0.80 eV below r²SCAN's, and its conduction-band bottom 0.25 eV above r²SCAN's, whose gap is 2.64 eV with the supercell's settings. These values leave out spin–orbit coupling, which narrows the ground state's gap by 0.05 eV. Unless it is said below, a deep level stays put while those edges move, so its depth changes by that edge's shift.", "The formation energies and levels are from single points in our DFT code with r²SCAN, at the same k-point, on the structures that VASP relaxed: the perfect cell's and the defect's at charges of +1, 0 and −1, and also as the trapped hole distorts it. The elements' energies are our DFT code's too, as the chemical potentials are. The structures, the spins, the orbitals that decide which states count and the relaxation that follows a capture are VASP's. So are r²SCAN's own gap and band edges above.", "At a charge of −1, it has 8 O at 2.50 to 2.61 Å, where Bi had 8 O at 2.34 to 2.53 Å. At a charge of 0, with one unpaired electron, it has 8 O at 2.36 to 2.52 Å, where Bi had 8 O at 2.34 to 2.53 Å. At a charge of +1, it has 8 O at 2.28 to 2.44 Å, where Bi had 8 O at 2.34 to 2.53 Å.", "By these energies the crystal can't form from O₂ at 1000 K and 1 bar (−1.10 eV for O), so, of the growths that its competing phases allow, the one that needs the least of that gas is taken, whether or not it is the best. These energies put the crystal 2 meV per atom above its competing phases of other formulas, which is within the functional's error, so it is taken as level with them, which narrows the chemical potentials' range or fixes them.", "The following capture's numbers are only for information, and aren't settled, since the energy of one of its two charges isn't. At a charge of 0 the defect can capture an electron from the conduction-band bottom, which frees 2.44 eV. The atoms then move, by 1.7 amu^½ Å in mass-weighted distance, and give 0.72 eV to phonons, so the emission peaks at 1.72 eV. Of that relaxation, 0.29 eV is the correction for the cell's size, mostly for the ions' polarisation beyond it. The motion and its forces are only those within the cell. By the forces that set off that motion, the phonons' mean energy is 62 meV. That makes the band 0.49 eV wide at half its height in the cold, and 0.54 eV at 300 K. The classical barrier to capture and the Huang–Rhys factor are too sensitive to the small forces that were left on the initial structure to be given. Any error in HSE06's gap passes into these energies. Stiff modes rule the phonons' mean energy, so a Huang–Rhys factor made from it would be a lower bound. In our tests in GaN, this method's emission peaks were 0.15 to 0.9 eV too low.", "This method gives each carrier all of its band edge's move from r²SCAN to HSE06, or none of it, though a carrier may really take a part. Carriers that several atoms near the defect share are given none, which may leave the calculated state too low at a charge of +1 and 0. So the energy at a charge of +1 or 0 turns on that, and isn't settled. That leaves the list of stable charges and the levels (+1/0) and (0/−1) unsettled.", "These numbers aren't settled, and are only for information. The charges that came out stable are +1, 0 and −1. With the Fermi level at the valence-band top, the formation energy came out at 0.57 eV at a charge of +1 and 1.67 eV at 0. Counted from the valence-band top, the runs put the level (+1/0) at 1.10 eV and the level (0/−1) at 1.24 eV.", "With the Fermi level less than 0.77 eV below the conduction-band bottom its energy is below zero, so it would form until it had pushed the Fermi level back.", "The remaining notes are on the crystal's structure and ground state.", "Without spin–orbit coupling, a wide gap in r²SCAN of an oxide of Bi is typically within about 10% of the measured edge of absorption."]}, "run_times": {"this_property": ["Our DFT code, HSE06 single point with band energies (26 atoms, 36 k-points, bands at 3 k-points): 3.5 min on 16 vCPUs (AMD EPYC).", "Our DFT code, r²SCAN single point with band energies (26 atoms, 72 k-points, bands at 4 k-points): 11 s on 16 vCPUs (AMD EPYC).", "Our DFT code, r²SCAN DFPT Γ-point phonons, permittivity and Born charges with their ground state (26 atoms, 48 k-points, further k-points of its own for the field's response): 89 s on 16 vCPUs (AMD EPYC).", "pydefect, finite-size charge corrections, 18 runs: 2 to 4 s each on 4 vCPUs (AMD EPYC), summing to 53 s.", "Our DFT code, r²SCAN single point, 5 runs (104 atoms, 1 k-point): from 42 s to 1.7 min (spin-polarised) on 4 vCPUs (Intel Xeon), summing to 4.8 min.", "Our DFT code, r²SCAN single point with band energies (26 atoms, 72 k-points, bands at 14 k-points): 59 s on 4 vCPUs (Intel Xeon).", "Its runs, timed or not, include those on the perfect crystal, and any on an element, but not those behind its hull of competing phases."]}}